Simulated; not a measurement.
{"formula": "V4OF11", "space_group": "P1", "property": "refractive index and optical absorption", "method": {"name": "r²SCAN+U by independent particles, moved to HSE06's gap, without excitons, local fields, phonons or spin–orbit coupling", "program": "dft", "known_error": "We have no test on magnets, and in our tests on 54 other crystals with direct gaps over 1.2 eV, it missed the refractive index measured below the gap by 3% on average."}, "notes": ["The onsets share the error of HSE06's gap. In our tests on seven magnetic oxides of Ti or V, HSE06's gap was 0.9 to 2.2 eV wider than the measured one.", "The remaining notes are on the crystal's structure and ground state.", "In our tests on five chlorides and bromides, the gap in r²SCAN with a U was up to 1.5 eV too narrow. We have tested no fluoride, whose gap may be several eV too narrow.", "r²SCAN+U can choose the wrong magnetic order, or give one to a crystal that really has none."], "caution": "Some of these results are doubtful; see the notes after them.", "structure": {"cell": {"a": 5.057, "b": 5.359, "c": 7.389, "alpha": 93.28, "beta": 90.02, "gamma": 90.48}, "sites": [["V", "1a", 0, 0, 0], ["V", "1a", -0.0017, 0.0002, 0.5007], ["V", "1a", 0.4717, 0.4816, 0.506], ["V", "1a", 0.5008, 0.5011, 0.0008], ["O", "1a", 0.222, 0.2933, 0.545], ["F", "1a", 0.108, 0.9891, 0.2499], ["F", "1a", 0.1914, 0.6834, 0.9418], ["F", "1a", 0.296, 0.7971, 0.5584], ["F", "1a", 0.3099, 0.1828, 0.9425], ["F", "1a", 0.389, 0.5013, 0.2496], ["F", "1a", 0.6133, 0.5055, 0.7508], ["F", "1a", 0.689, 0.8199, 0.057], ["F", "1a", 0.7057, 0.2017, 0.4402], ["F", "1a", 0.7839, 0.6939, 0.4513], ["F", "1a", 0.81, 0.3177, 0.0568], ["F", "1a", 0.887, 0.0044, 0.7498]], "relaxed_in": "r²SCAN+U (U = 1 eV on V)", "starting_structure": "a calculated one from the Materials Project"}, "values": {"refractive_index_at_long_wavelengths": 1.73, "electronic_permittivity": 2.99, "refractive_index_at_589_nm": 1.81, "refractive_index_at_589_nm_by_polarisation": {"at 43° from b": 1.67, "at 13° from c": 1.71, "at 44° from a": 2.02}, "birefringence_at_long_wavelengths": 0.27, "birefringence_at_589_nm": 0.352, "abbe_number": 9.0, "onset_of_direct_absorption_at_1_per_μm_eV": 2.97, "onset_above_band_gap_eV": 0.21, "onset_of_direct_absorption_at_10_per_μm_eV": 3.21, "direct_absorption_at_589_nm_per_μm": 0, "efficiency_of_an_ideal_solar_cell_0.5_μm_thick_by_direct_absorption_percent": 5.2}, "ground_state": {"method": "r²SCAN+U", "program": "dft", "energy_above_hull_meV_per_atom": 1, "magnetic_order": "ferromagnetic"}, "notes_on_the_results": {"notes": ["Every transition is moved up by 1.66 eV, which makes the least direct gap 2.76 eV, as in HSE06. That is also its band gap. The calculated cell is nearly 2 copies of a smaller one, whose bands it folds together, so the least direct gap here may be an indirect gap of that smaller cell.", "The transition across r²SCAN+U's least direct gap, at Γ in this cell's folded zone, is forbidden or nearly so: its Kane energy 2|p|²/m is under 0.01 eV. No transition at that point up to 3.0 eV higher has a mean Kane energy of 1 eV.", "Some polarisation reaches 1 per μm at 2.95 eV, and at 3.10 eV all of them do, a spread of 0.15 eV. The first polarisation lies at 13° from c and the last at 43° from a, 83° apart.", "Up to 10 eV, the mean ε₂, smoothed by 0.1 eV, has peaks of 3.0 at 3.7 eV, 0.64 at 6.0 eV, 1.1 at 6.5 eV and 1.8 at 7.5 eV.", "Sunlight (AM1.5G) offers 3.4 mA/cm² above the band gap of 2.76 eV, of which a film 500 nm thick on a mirror, with no reflection at its front, absorbs 2.3. With only the radiative loss of a perfect absorber with that gap, a film's efficiency would be 5.2%. That is as uncertain as the absorption near the edge.", "The shift exceeds the gap that it corrects, so the strength of the absorption near the edge is uncertain. Where that absorption is strong, the index is uncertain too, even at long wavelengths. In a magnet one shift for all transitions is crude, and those within an ion's own shell, which colour many such crystals, are missing."]}, "run_times": {"this_property": ["HSE06 single point (16 atoms, 32 k-points, spin-polarised): 70 s on 16 vCPUs (AMD EPYC).", "r²SCAN+U single point with independent-particle optics (16 atoms, 192 k-points, 136 bands, k·p interpolation between the k-points, spin-polarised): 1.8 min on 16 vCPUs (AMD EPYC).", "r²SCAN+U single point with independent-particle optics (16 atoms, 192 k-points, 1 k-point for the optics, 41 empty bands, spin-polarised): 2.6 min on 16 vCPUs (AMD EPYC).", "Together these used 88 vCPU-minutes."]}}